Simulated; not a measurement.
{"material": "amorphous SiO₂/largely crystalline HfO₂ with an oxide layer of 50% Bi and 50% Sc, at 3.6×10¹⁴ cations/cm²", "family": "thinner and thicker dipole layers between amorphous silica and largely crystalline hafnia", "design": {"dopant": "Sc", "codopant": "Bi", "share": 50, "cations": 4}, "added_cations_1e14_per_cm2": {"Bi": 1.81, "Sc": 1.81}, "method": "Learned potentials made this structure. NEP89 quenched the two films, and PET-MAD relaxed them, and then, with every mass set to 25 u, melted the middle of the stack at 5000 K, held it at 3200 K for 4.5 ps, cooled it to 1400 K in 9 ps and then to 100 K, and relaxed it. r²SCAN at 500 eV (PAW, Γ point, dipole correction) then relaxed it for up to 12 steps, towards 0.12 eV/Å. Atoms tagged 0 stayed where the potentials put them, and those tagged 2 moved as one body. The undoped stacks' and crystalline oxides' values were calculated beforehand in the DFT code, with the same PAW files. A threshold shift is the vacuum step of a blank, which is the same stack with a layer of HfO₂, less this stack's. The blank's layer has as many cations as this one. What HSE06 adds to the blank is taken from a blank with eight. No cell was tested for whether bonds still join the silica to the hafnia.", "check_against_measurements": "At this dose the method failed its check. With La, Al and Y, mean shifts from the blank were 0.165 V off, where predicting no shift gives 0.166, though the three came out in the measured order. From the stack with no layer, which wasn't the check's zero, they were 0.05 V off. The measured values were interpolated or scaled from other doses, and the other elements and quantities are unchecked at this one. No measured shift was compared for Bi. Measured with Sc alone, in other stacks: −0.05 V for a whole film of its oxide, with fixed charge taken out (Adachi et al., ECS Transactions 11(4), 157, 2007).", "limits": "There is no silicon channel, gate metal or fixed charge, and the layer was put at the interface by hand. The potentials have no explicit long-range electrostatics. PET-MAD's energies favour large dipoles more than r²SCAN's do, so it probably exaggerates differences between layers. The slab's free faces can set its gap. The melt's height is fixed by an assumed volume for each oxide, which the added thickness mostly repeats.", "note": "This is one small glass. Its step scatters from glass to glass by 0.6 to 1.2 V, depending on the layer, so only the mean of many is a prediction. A state's shares are as the DFT code divides it among the atoms, and another division would give other shares.", "zero_of_the_shifts": "The blank only adds HfO₂ to HfO₂, which should shift nothing, yet its vacuum step lies 0.21 ± 0.05 V from that of the stack with no layer, for an unknown cause. So the zero of these shifts is unsure by about that much, and those from the blank were mostly more negative than the measured ones.", "threshold_shift_of_all_cells_V": {"mean": -0.332, "standard_error": 0.062, "cells": 126, "mean_from_the_stack_with_no_layer": -0.119}, "r2SCAN": {"vacuum_step_hafnia_less_silica_eV": -0.967, "slab_gap_eV": 3.746, "highest_filled_state_shares": {"O": 0.96, "Si": 0.0, "Hf": 0.04, "Sc": 0.0, "Bi": 0.0}, "lowest_empty_state_shares": {"O": 0.42, "Si": 0.02, "Hf": 0.03, "Sc": 0.07, "Bi": 0.47}, "threshold_shift_V": -0.447, "largest_force_left_eV_per_angstrom": 0.112, "dopants": {"Bi": {"effective_coordination_number": 3.53, "oxygen_bond_angstrom": 2.161, "share_of_its_oxygens_on_Si": 0.75, "share_of_its_oxygens_on_Hf": 0.38}, "Sc": {"effective_coordination_number": 4.21, "oxygen_bond_angstrom": 2.065, "share_of_its_oxygens_on_Si": 0.4, "share_of_its_oxygens_on_Hf": 0.7}}, "Si_O_Si_bridges": 40, "oxygens_on_one_Si": 16, "O_O_bonds": 0}, "structure_from_the_learned_potentials": {"cell_angstrom": [10.5, 10.5, 28.0], "elements": "O O O O O Si Si Si Si O Si Si O O O O O O O O Si Si O O Si Si O O O O Si O O Si Si O O Si O O Si Si Si Si O Si O O O O O O Si Si O O O Si O O O O O Si O O O O O Si O O Hf O Hf Hf Hf Hf O O O O O O O O O O O Hf O O O O O O O O O O O O O O Hf Hf Hf O O O O O Hf Hf Hf O O O O O Hf Hf Hf Hf Hf Hf O Hf O Hf Hf O O O O O Hf Hf O O Hf O O O O Sc Sc O O O O Bi Bi O", "tags": "0110100111100100111001010110001111000011111110111000011100000000001110012211112111212112212221211212122112122121212112121221222211221111212221121111111111", "positions_angstrom": [[1.5, 6.109, 8.758], [8.838, 3.35, 13.428], [8.712, 7.957, 12.713], [9.453, 1.032, 5.431], [0.845, 7.611, 12.97], [4.208, 8.184, 6.436], [9.647, 2.476, 6.226], [0.454, 7.076, 17.747], [10.018, 7.29, 12.052], [4.221, 9.634, 11.117], [7.815, 4.99, 9.591], [3.072, 6.487, 8.625], [7.533, 4.379, 8.128], [9.722, 5.607, 12.327], [8.498, 3.562, 5.813], [2.8, 2.696, 7.75], [2.236, 1.49, 10.051], [8.679, 6.114, 15.003], [6.184, 9.475, 12.985], [9.347, 2.106, 7.789], [7.524, 4.675, 6.541], [8.446, 4.514, 12.393], [7.769, 8.031, 7.87], [3.822, 6.585, 10.059], [6.704, 9.218, 7.9], [10.482, 6.627, 9.084], [6.915, 8.864, 16.693], [3.265, 4.152, 5.666], [8.193, 6.123, 6.157], [9.105, 8.671, 5.63], [1.656, 2.046, 11.468], [2.044, 3.579, 11.732], [9.133, 0.409, 9.91], [6.807, 0.448, 12.509], [9.963, 10.041, 5.943], [0.976, 9.902, 5.423], [5.645, 8.907, 6.715], [2.952, 1.328, 8.615], [6.132, 0.819, 11.069], [6.593, 1.397, 13.795], [7.209, 5.398, 14.756], [4.808, 8.738, 12.372], [9.72, 0.534, 11.399], [5.164, 6.082, 10.864], [9.315, 5.56, 9.38], [2.338, 2.895, 6.194], [0.023, 1.949, 11.457], [5.328, 7.268, 11.974], [6.544, 5.952, 9.984], [3.351, 7.867, 7.79], [0.69, 3.065, 6.062], [9.98, 10.101, 7.565], [4.397, 5.188, 6.304], [5.186, 10.422, 10.068], [5.975, 9.211, 9.346], [7.148, 5.207, 13.138], [5.934, 4.643, 6.101], [2.359, 10.478, 6.038], [3.961, 5.355, 7.873], [3.424, 9.337, 5.616], [2.252, 0.192, 7.671], [2.692, 1.472, 5.444], [4.458, 0.77, 8.879], [8.807, 7.499, 6.763], [10.143, 7.243, 7.626], [4.354, 6.725, 5.69], [10.425, 7.49, 10.471], [8.011, 4.032, 10.906], [4.816, 4.678, 11.593], [9.003, 0.622, 8.346], [7.481, 0.161, 7.917], [0.254, 9.892, 11.816], [3.98, 5.123, 22.148], [5.13, 3.372, 22.573], [8.065, 8.732, 18.452], [8.034, 2.207, 14.869], [3.308, 5.103, 18.509], [1.729, 9.521, 13.138], [10.38, 3.382, 22.577], [1.611, 10.396, 18.844], [1.522, 10.327, 14.903], [4.408, 1.58, 16.824], [2.688, 3.38, 22.523], [1.591, 3.33, 18.942], [5.451, 5.123, 20.759], [9.399, 2.984, 17.664], [3.535, 3.063, 14.259], [5.45, 8.625, 20.756], [10.377, 10.381, 22.572], [5.51, 10.425, 17.257], [7.935, 10.379, 22.522], [7.977, 8.629, 20.565], [5.452, 1.626, 20.754], [6.792, 10.433, 18.882], [2.686, 10.377, 22.519], [9.507, 8.812, 15.49], [9.578, 7.55, 18.363], [2.73, 1.632, 20.564], [1.594, 1.773, 16.78], [2.728, 8.63, 20.56], [4.023, 7.032, 18.56], [5.128, 10.376, 22.569], [5.125, 6.874, 22.571], [2.393, 4.788, 16.863], [5.55, 7.155, 17.162], [1.316, 10.382, 21.046], [5.628, 3.235, 17.239], [7.979, 5.128, 20.567], [10.376, 6.878, 22.573], [6.295, 6.665, 15.205], [7.934, 6.882, 22.522], [6.725, 7.197, 18.76], [6.569, 3.376, 21.047], [8.222, 1.673, 18.452], [1.319, 3.382, 21.048], [4.123, 10.399, 18.726], [0.641, 3.601, 15.044], [7.98, 1.631, 20.566], [9.282, 10.425, 18.0], [7.938, 3.379, 22.524], [2.882, 1.588, 18.431], [3.978, 8.625, 22.145], [9.229, 8.628, 22.15], [0.704, 3.641, 17.143], [6.565, 6.875, 21.048], [9.232, 5.128, 22.151], [2.684, 6.88, 22.515], [3.984, 1.625, 22.148], [1.553, 6.749, 18.907], [0.055, 10.195, 16.36], [6.567, 10.377, 21.047], [0.2, 8.63, 20.76], [1.255, 8.349, 17.04], [6.775, 3.111, 18.827], [4.149, 3.253, 18.678], [6.998, 3.984, 15.56], [9.232, 1.631, 22.151], [2.874, 8.749, 18.416], [0.202, 1.634, 20.76], [2.729, 5.125, 20.562], [1.314, 6.879, 21.044], [0.074, 5.75, 16.873], [7.008, 1.546, 16.713], [0.2, 5.13, 20.758], [3.559, 8.738, 13.364], [1.978, 2.003, 14.695], [7.98, 8.145, 14.54], [2.15, 1.089, 12.716], [8.423, 0.453, 12.38], [4.313, 8.805, 16.804], [9.55, 1.101, 15.354], [0.289, 5.713, 14.685], [3.278, 4.672, 13.009], [5.088, 5.168, 17.217]]}, "structure_after_r2SCAN": {"cell_angstrom": [10.5, 10.5, 28.0], "elements": "O O O O O Si Si Si Si O Si Si O O O O O O O O Si Si O O Si Si O O O O Si O O Si Si O O Si O O Si Si Si Si O Si O O O O O O Si Si O O O Si O O O O O Si O O O O O Si O O Hf O Hf Hf Hf Hf O O O O O O O O O O O Hf O O O O O O O O O O O O O O Hf Hf Hf O O O O O Hf Hf Hf O O O O O Hf Hf Hf Hf Hf Hf O Hf O Hf Hf O O O O O Hf Hf O O Hf O O O O Sc Sc O O O O Bi Bi O", "tags": "0110100111100100111001010110001111000011111110111000011100000000001110012211112111212112212221211212122112122121212112121221222211221111212221121111111111", "positions_angstrom": [[1.5, 6.109, 8.758], [8.933, 3.468, 13.342], [8.754, 8.086, 12.632], [9.453, 1.032, 5.431], [0.893, 7.7, 12.888], [4.208, 8.184, 6.436], [9.647, 2.476, 6.226], [0.498, 7.193, 17.555], [10.05, 7.415, 11.977], [4.233, 9.684, 11.126], [7.827, 5.032, 9.565], [3.072, 6.487, 8.625], [7.533, 4.379, 8.128], [9.774, 5.726, 12.22], [8.498, 3.562, 5.813], [2.8, 2.696, 7.75], [2.215, 1.502, 10.023], [8.761, 6.22, 14.872], [6.205, 9.566, 12.958], [9.347, 2.106, 7.789], [7.524, 4.675, 6.541], [8.521, 4.614, 12.303], [7.769, 8.031, 7.87], [3.831, 6.614, 10.054], [6.704, 9.218, 7.9], [10.496, 6.655, 9.075], [6.965, 9.0, 16.467], [3.265, 4.152, 5.666], [8.193, 6.123, 6.157], [9.105, 8.671, 5.63], [1.666, 2.114, 11.421], [2.087, 3.638, 11.663], [9.142, 0.428, 9.907], [6.836, 0.529, 12.462], [9.963, 10.041, 5.943], [0.976, 9.902, 5.423], [5.645, 8.907, 6.715], [2.952, 1.328, 8.615], [6.174, 0.855, 11.006], [6.612, 1.533, 13.698], [7.297, 5.513, 14.621], [4.853, 8.782, 12.364], [9.749, 0.591, 11.384], [5.206, 6.14, 10.823], [9.323, 5.603, 9.372], [2.338, 2.895, 6.194], [0.038, 2.012, 11.43], [5.387, 7.333, 11.924], [6.57, 6.018, 9.927], [3.351, 7.867, 7.79], [0.69, 3.065, 6.062], [9.98, 10.101, 7.565], [4.397, 5.188, 6.304], [5.204, 10.437, 10.056], [5.97, 9.205, 9.343], [7.22, 5.318, 13.011], [5.934, 4.643, 6.101], [2.359, 10.478, 6.038], [3.961, 5.355, 7.873], [3.424, 9.337, 5.616], [2.252, 0.192, 7.671], [2.692, 1.472, 5.444], [4.458, 0.77, 8.879], [8.807, 7.499, 6.763], [10.143, 7.243, 7.626], [4.354, 6.725, 5.69], [10.446, 7.599, 10.397], [8.04, 4.062, 10.856], [4.891, 4.724, 11.539], [9.003, 0.622, 8.346], [7.481, 0.161, 7.917], [0.296, 9.96, 11.791], [4.04, 5.272, 21.92], [5.19, 3.521, 22.345], [8.122, 8.878, 18.232], [8.118, 2.301, 14.744], [3.345, 5.247, 18.28], [1.809, 9.601, 13.071], [10.44, 3.531, 22.349], [1.646, 10.518, 18.577], [1.62, 10.422, 14.817], [4.44, 1.704, 16.599], [2.748, 3.529, 22.296], [1.645, 3.492, 18.713], [5.511, 5.273, 20.531], [9.416, 3.091, 17.354], [3.666, 3.174, 14.147], [5.51, 8.774, 20.529], [10.437, 10.53, 22.344], [5.549, 10.556, 17.041], [7.995, 10.528, 22.295], [8.037, 8.778, 20.337], [5.511, 1.776, 20.526], [6.831, 10.571, 18.661], [2.745, 10.526, 22.292], [9.578, 8.911, 15.435], [9.654, 7.718, 18.195], [2.789, 1.781, 20.337], [1.648, 1.904, 16.609], [2.788, 8.78, 20.332], [4.085, 7.166, 18.376], [5.187, 10.525, 22.342], [5.185, 7.023, 22.344], [2.414, 4.978, 16.624], [5.591, 7.283, 16.972], [1.376, 10.531, 20.819], [5.669, 3.374, 17.026], [8.038, 5.277, 20.34], [10.436, 7.027, 22.345], [6.372, 6.772, 15.056], [7.993, 7.031, 22.295], [6.789, 7.339, 18.536], [6.629, 3.525, 20.819], [8.26, 1.817, 18.242], [1.379, 3.531, 20.821], [4.17, 10.532, 18.513], [0.763, 3.698, 14.845], [8.04, 1.78, 20.338], [9.329, 10.578, 17.856], [7.997, 3.528, 22.296], [2.953, 1.723, 18.219], [4.038, 8.774, 21.918], [9.288, 8.778, 21.923], [0.743, 3.767, 16.94], [6.625, 7.024, 20.82], [9.291, 5.277, 21.924], [2.744, 7.03, 22.288], [4.043, 1.774, 21.92], [1.614, 6.871, 18.697], [0.145, 10.315, 16.266], [6.626, 10.526, 20.819], [0.26, 8.78, 20.533], [1.33, 8.424, 16.82], [6.828, 3.268, 18.603], [4.193, 3.388, 18.454], [7.067, 4.105, 15.419], [9.292, 1.78, 21.924], [2.935, 8.865, 18.194], [0.261, 1.783, 20.533], [2.789, 5.275, 20.335], [1.374, 7.029, 20.816], [0.075, 5.85, 16.736], [7.047, 1.664, 16.525], [0.259, 5.279, 20.531], [3.609, 8.743, 13.361], [2.113, 2.093, 14.58], [8.048, 8.257, 14.482], [2.217, 1.157, 12.64], [8.456, 0.524, 12.372], [4.356, 8.932, 16.598], [9.613, 1.164, 15.208], [0.39, 5.834, 14.548], [3.326, 4.761, 12.913], [5.116, 5.302, 17.012]]}, "run_times": ["melt and quench of 2 cells with the learned potential PET-MAD, 64 runs (154 atoms): 2,175 to 4,203 s each on 4 vCPUs (AMD EPYC, Intel Xeon).", "r²SCAN relaxation, 128 runs (154 atoms): 75 to 1,168 s each on 16 vCPUs (AMD EPYC, Intel Xeon).", "HSE06 single point, 4 runs (154 atoms): 345 to 671 s each on 16 vCPUs (AMD EPYC, Intel Xeon)."]}